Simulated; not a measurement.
{"formula": "Li2InAlF6", "space_group": "Imm2", "property": "effective masses", "method": {"name": "r²SCAN without spin–orbit coupling or phonons, as the bare bands' conductivity masses, averaged over each edge's carriers at 300 K", "program": "The DFT code and BoltzTraP2 26.3.1", "known_error": "In our tests against HSE06 with spin–orbit coupling, r²SCAN's mean masses were 8% off for the electrons of 12 semiconductors and 13% off for the holes of nine, which were mostly too light."}, "notes": ["A carrier's mass is the harmonic mean over directions.", "The distance to the next band is the least at one k-point, among the states within 0.1 eV of the edge.", "Coordinates of k are in the reciprocal axes of the conventional cell.", "The remaining notes are on the crystal's structure and ground state.", "The gap of a halide in r²SCAN is typically 25 to 35% too narrow, by our tests."], "structure": {"cell": {"a": 5.709, "b": 7.232, "c": 6.218}, "sites": [["Li", "4d", 0, 0.3041, 0], ["In", "2a", 0, 0, 0.407], ["Al", "2b", 0, 0.5, 0.5], ["F", "2b", 0, 0.5, 0.2091], ["F", "2b", 0, 0.5, 0.7957], ["F", "8e", 0.2243, 0.3228, 0.506]], "relaxed_in": "r²SCAN", "starting_structure": "a calculated one from the Alexandria database"}, "values": {"electron_mass_mₑ": 1.1, "electron_masses_by_direction_mₑ": {"along c": 0.84, "along a": 1.2, "along b": 1.6}, "electron_density_of_states_mass_mₑ": 1.8, "effective_density_of_conduction_states_at_300_K_per_cm3": 5.9e+19, "conduction_bottom_at": "zone-boundary point k = (0, 0.5, 0.5)", "distance_to_the_next_conduction_band_eV": 1.71, "hole_mass_mₑ": 2.1, "hole_masses_by_direction_mₑ": {"along a": 1.4, "along b": 1.5, "along c": 16}, "hole_density_of_states_mass_mₑ": 8.1, "effective_density_of_valence_states_at_300_K_per_cm3": 5.8e+20, "valence_top_at": "zone-boundary point k = (0.5, 0.5, 0)", "distance_to_the_next_valence_band_eV": 2.51}, "ground_state": {"method": "r²SCAN", "program": "dft", "energy_above_hull_meV_per_atom": 57, "magnetic_order": "none"}, "run_times": {"this_property": ["r²SCAN single point with band energies (10 atoms, 4×4×4 k-mesh, bands at 77 k-points): 13 s on 4 vCPUs (Intel Xeon).", "r²SCAN single point with band energies, 4 runs (10 atoms, 4×4×4 k-mesh): from 5 s (bands at 260 k-points) to 28 s (bands at 320 k-points) on 16 vCPUs, summing to 60 s.", "BoltzTraP2, band interpolation and Boltzmann transport (10 atoms, 2 bands, 582 irreducible k-points): 6 s on 4 vCPUs (Intel Xeon).", "Together these used 17 vCPU-minutes."]}}